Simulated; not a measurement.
{"material": "amorphous Si₇₇Sr₂₃ oxide", "nominal_atomic_percent": {"O": 63.9, "Si": 27.8, "Sr": 8.3}, "how_its_cells_were_made": "The learned potential PET-MAD-S 1.6 cooled 6 melts of about 101 atoms (starting temperature 4100 to 4500 K) at 90 to 98 K/ps, with its pressure corrected to DFT's, to 45% of their starting temperature, and then to 300 K in a few ps. VASP, in r²SCAN+rVV10 without spin, then relaxed each glass's atoms and volume at 0 K. Springs kept the hot anions from pairing. So fast a quench leaves more disorder than a real glass has, and the composition may really crystallise or unmix.", "cells": 6, "density": {"method": "The volume that VASP's r²SCAN+rVV10 gave after the learned potential's quench.", "known_error": "It was 4% from the measured density (root mean square) in 45 oxide glasses and dense films.", "caution": "Some of these results are doubtful; see the notes after them.", "g_per_cm3": 2.85, "notes_on_the_results": {"caution": ["In cell 3, 7.9% of the volume lies over 2.2 Å from any atom, where another cell of this glass has 1%. Such holes can put the density, the conductivity and the dielectric constants far under a dense film's."]}}, "thermal_conductivity": {"method": "Calculated by the harmonic theory of Allen and Feldman, in r²SCAN+rVV10 without spin, by our plane-wave PAW DFT code. That relaxed each cell's atoms again at its volume, to 0.003 eV/Å, and found its force constants by perturbation theory, at 500 eV and Γ. They were interpolated to 4×4×4 wavevectors, with the long-ranged forces of the Born charges. A mode's diffusivity sums its couplings to the others by the heat flux, and we gave that sum's delta function a Gaussian's standard deviation of 1.3 to 1.4 meV, which is four spacings of the lower half of the modes. The modes have Bose–Einstein statistics, and the structure is frozen at every temperature. Anharmonicity, the long free paths of sound waves, any electrons' heat and a film's interfaces are left out.", "known_error": "It usually reads low, and it failed its check on films. For about 55 bulk oxide glasses at room temperature, it gave a median 0.8 of the measured value, and 0.65 to 1.1 for eight in ten. About a quarter of those were measured as diffusivities, which we multiplied by our own heat capacities. For 19 oxide and nitride films the median was 0.8 too, but that range was 0.5 to 1.6, and it predicted the changes between one laboratory's films no better than assuming none. In–Zn and In–Ga–Zn oxides read 0.45 to 0.75, and no oxide of Hf or Zr could be checked. Other temperatures are nearly unchecked, and the cold values can be much lower still, as Si₃N₄'s was at 100 K.", "numerical_tests": "In tests on three to fourteen oxide cells each, other k-points, a higher cutoff or HSE06 moved the value at 300 K by under 2%. Twice the atoms moved Al₂O₃'s by 2%, and SiO₂'s by −1 ± 8%. VASP's force constants, with our own sum, agreed within 3% in two cells.", "cautions": ["Some of these results are doubtful; see the notes after them."], "at_300_k_w_per_m_k": 0.723, "its_standard_error_over_the_cells": 0.02, "by_cell_at_300_k_w_per_m_k": {"1": 0.741, "2": 0.78, "3": 0.665, "4": 0.742, "5": 0.666, "6": 0.745}, "thermal_diffusivity_at_300_k_mm2_per_s": 0.406, "by_temperature_w_per_m_k": {"100 K": 0.386, "150 K": 0.516, "200 K": 0.607, "250 K": 0.673, "300 K": 0.723, "400 K": 0.793, "500 K": 0.838, "600 K": 0.867}, "notes_on_the_results": {"cautions": ["In cell 6, some interpolated modes away from Γ are imaginary, and are left out."]}}, "minimum_thermal_conductivity": {"method": "Cahill and Pohl's formula, for comparison, with the speeds of sound from Voigt's averages of VASP's r²SCAN+rVV10 elastic constants. For those a learned potential proposed how the ions follow a strain.", "known_error": "For about 75 oxides and nitrides, the value at 300 K was a median 1.0 times the measured one, and 0.7 to 1.6 for eight in ten. Such cells' Young's moduli average about a fifth under the measured ones, so the speeds are probably a tenth low.", "longitudinal_and_transverse_speeds_km_per_s": [5.06, 2.95], "at_300_k_w_per_m_k": 0.91, "at_high_temperature_w_per_m_k": 1.0}, "thermodynamics": {"method": "Our harmonic sums over the same r²SCAN+rVV10 modes of our DFT code, at constant volume.", "known_error": "They weren't checked against measurements. They leave out anharmonicity, expansion, the glass transition and the configurational entropy.", "heat_capacity_j_per_g_k": {"100 K": 0.255, "150 K": 0.378, "200 K": 0.477, "250 K": 0.558, "300 K": 0.626, "400 K": 0.727, "500 K": 0.796, "600 K": 0.843}, "vibrational_entropy_at_300_k_j_per_k_and_mole_of_atoms": 16.6, "zero_point_energy_mev_per_atom": 94.7}, "vibrations": {"method": "Our sums over the same harmonic r²SCAN+rVV10 modes and Allen–Feldman diffusivities of our DFT code, with the cells pooled. A participation ratio is 1 where all atoms share a mode's energy equally.", "known_error": "They weren't checked against measurements. In four cells of various glasses, VASP's wavenumbers agreed within about 5 cm⁻¹ (root mean square). So small a cell describes the lowest band poorly, and overstates a localised mode's participation ratio.", "columns": ["per cent of the modes", "their mean diffusivity in mm²/s", "per cent of the conductivity at 300 K", "their mean participation ratio at Γ", "per cent of the infrared intensity at Γ, by the Born charges of every cell"], "by_wavenumber_per_cm": {"0 to 100": [8.8, 0.69, 23.5, 0.25, 0.6], "100 to 200": [14.5, 0.518, 28.0, 0.37, 2.1], "200 to 300": [12.0, 0.387, 16.1, 0.45, 2.1], "300 to 400": [12.3, 0.35, 13.3, 0.44, 4.9], "400 to 500": [12.1, 0.309, 10.1, 0.44, 10.8], "500 to 600": [5.1, 0.203, 2.4, 0.35, 2.8], "600 to 700": [4.5, 0.231, 1.9, 0.33, 2.8], "700 to 800": [6.2, 0.224, 2.0, 0.25, 5.9], "800 to 900": [3.6, 0.101, 0.4, 0.15, 4.3], "900 to 1000": [5.0, 0.105, 0.4, 0.11, 20.7], "1000 to 1100": [8.9, 0.187, 1.1, 0.2, 29.3], "1100 to 1200": [6.0, 0.248, 0.7, 0.18, 12.1], "1200 to 1300": [0.8, 0.169, 0.1, 0.04, 1.6]}}, "dielectric_response": {"method": "Perturbation theory in r²SCAN+rVV10 by our DFT code, on a shifted 2×2×2 mesh, with the ions' part from the harmonic modes at Γ. One soft mode can dominate that part in a cell, so these are medians over every cell.", "known_error": "These weren't themselves checked against measurements. In 356 oxide cells both constants were a median 2% above those of a method in VASP, whose static constant erred by about 25% against measured oxides. That one was 1.6 to 1.8 times too high for five of nine films with much La or Zr, and only 0.4 to 0.6 of the four highest measured constants, those of Nb₂O₅, SrTa₂O₆, LaLuO₃ and a bismuth borate.", "electronic_dielectric_constant": 2.38, "static_dielectric_constant": 6.57, "mean_born_charges_e": {"O": -1.68, "Si": 3.14, "Sr": 2.41}}, "run_times": ["r²SCAN+rVV10 relaxation, perturbation theory with a field and Allen–Feldman sums in our DFT code, 6 runs (100 to 102 atoms): 426 to 593 s each on 16 vCPUs (AMD EPYC)."]}